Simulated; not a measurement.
{"formula": "Sr2FeH6", "space_group": "Fm-3m", "property": "refractive index and optical absorption", "method": {"name": "r²SCAN by independent particles, moved to HSE06's gap, without excitons, local fields, phonons or spin–orbit coupling", "program": "dft"}, "notes": ["The onsets share the error of HSE06's gap. In our tests on eight compounds of Cr, Fe, Co or Ni without moments, HSE06's gap was always wider than the measured one, by 0.5 to 2.3 eV, about as much as it lay above plain r²SCAN's.", "The remaining notes are on the crystal's structure and ground state.", "The gap in r²SCAN is typically 20 to 30% too narrow, by our tests."], "caution": "Some of these results are doubtful; see the notes after them.", "structure": {"cell": {"a": 7.403}, "sites": [["Sr", "8c", 0.25, 0.25, 0.25], ["Fe", "4a", 0, 0, 0], ["H", "24e", 0.218, 0, 0]], "relaxed_in": "r²SCAN", "starting_structure": "a calculated one from the Materials Project"}, "values": {"refractive_index_at_long_wavelengths": 1.91, "electronic_permittivity": 3.64, "refractive_index_at_589_nm": 1.95, "abbe_number": 34, "onset_of_direct_absorption_at_1_per_μm_eV": 4.16, "onset_above_band_gap_eV": 0.43, "onset_of_direct_absorption_at_10_per_μm_eV": 5.24, "direct_absorption_at_589_nm_per_μm": 0, "efficiency_of_an_ideal_solar_cell_0.5_μm_thick_by_direct_absorption_percent": 0.0}, "ground_state": {"method": "r²SCAN", "program": "dft", "energy_above_hull_meV_per_atom": 0, "magnetic_order": "none"}, "notes_on_the_results": {"notes": ["The shift to HSE06's gap, of 1.86 eV, is probably set by d or f levels. It would then be false for the other transitions, and this spectrum far from the real one.", "Every transition is moved up by 1.86 eV, which makes the least direct gap 3.78 eV, as in HSE06. The band gap in HSE06 is 3.73 eV, and without phonons nothing is absorbed between the two.", "The transition across r²SCAN's least direct gap, at X, is forbidden or nearly so: its Kane energy 2|p|²/m is under 0.01 eV. The first transition at that point whose mean Kane energy is 1 eV or more lies 2.47 eV higher.", "Direct absorption that is under 1 per μm, but can still matter in a thick piece, begins at the least direct gap of 3.78 eV.", "Up to 11 eV, the mean ε₂, smoothed, has peaks of 0.75 at 5.3 eV, 8.3 at 7.7 eV and 6.2 at 10.6 eV.", "If this gap lies between the filled and the empty d levels of Fe, HSE06 may overstate it, since in pyrite it sets such levels over 1 eV farther apart than GW does (Zhang and Jiang, 2021, Front. Chem. 9, 747972). The onsets would then be too high, and the index too low."], "on_the_method": {"known_error": "In our test on pyrite, in which so large a shift was set by d levels, this method put the edge of absorption over 1 eV too high."}}, "run_times": {"this_property": ["HSE06 single point with band energies (9 atoms, 5×5×5 k-mesh, bands at 3 k-points): 10 s on 16 vCPUs (AMD EPYC).", "r²SCAN single point with independent-particle optics, 2 runs (9 atoms, 6×6×6 k-mesh): 4 s (1 k-point for the optics, 28 empty bands) and 11 s (40 empty bands) on 4 vCPUs (AMD EPYC).", "Together these used 3.7 vCPU-minutes."]}}